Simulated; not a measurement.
{"formula": "NaCl", "space_group": "Fm-3m", "property": "relaxed structure and ground state", "method": {"name": "optB88-vdW", "program": "VASP 6.6.1", "in_general": "The crystal is relaxed with density functional theory in VASP, a plane-wave PAW code, using optB88-vdW, a nonlocal van der Waals functional, with spin. DFT starts from a learned potential's guess (PET-MAD or PET-OMat) where that lies near the starting structure, and from the starting structure too where the guess goes far. A few collinear magnetic orders are tried wherever a moment survives, and the relaxation keeps the starting symmetry unless such an order lowers it. All this is at 0 K, for perfectly ordered crystals, without zero-point energy, spin–orbit coupling or a Hubbard U. VASP gives the energies, forces and stresses, and our own optimiser moves the atoms and the cell, with the stress corrected for the finite cutoff."}, "values": {"volume_Å3_per_atom": 22.06, "density_g_per_cm3": 2.2, "formation_energy_eV_per_atom": -2.075, "band_gap_eV": 5.15, "least_direct_gap_eV": 5.15, "magnetic_order": "none"}, "structure": {"cell": {"a": 5.609}, "sites": [["Na", "4a", 0, 0, 0], ["Cl", "4b", 0.5, 0.5, 0.5]], "relaxed_in": "optB88-vdW", "starting_structure": "a measured one from the Crystallography Open Database", "before_relaxation": {"space_group": "Fm-3m", "cell": {"a": 5.639}, "sites": [["Na", "4a", 0, 0, 0], ["Cl", "4b", 0.5, 0.5, 0.5]]}}, "measured": ["Measured at 295 K: a = 5.639 Å (Jürgens et al., Inorganic Chemistry, 2000; COD 4300180). The relaxed volume is 1.6% smaller."], "notes_on_the_results": {"notes": ["Relaxed NaCl: space group Fm-3m, 2 atoms in the primitive cell, 22.06 Å³ per atom, 2.20 g/cm³", "Neighbours: Na has 6 Cl at 2.80 Å [NaCl₆ octahedron]. Cl has 6 Na at 2.80 Å. The shortest Na–Na distance is 3.97 Å.", "Formation energy: −2.075 eV per atom, from bcc Na (space group Im-3m) and Cl₂ molecules.", "Magnetism: no moments survive from a start with parallel spins.", "Band gap (optB88-vdW): 5.15 eV, direct, at Γ."]}, "run_times": {"this_calculation": ["VASP, optB88-vdW single point, 2 runs (2 atoms): 9 s (432 k-points) and 40 s (5×5×5 k-mesh, spin-polarised, light settings) on 16 vCPUs (AMD EPYC).", "The learned potential PET-OMat, finite-difference Hessian to precondition DFT's relaxation (2 atoms): 9 s on 4 vCPUs (AMD EPYC).", "VASP, optB88-vdW relaxation (2 atoms, 5×5×5 k-mesh, 3 steps): 20 s on 16 vCPUs (AMD EPYC).", "VASP, optB88-vdW single point with band energies (2 atoms, 6×6×6 k-mesh, bands at 70 k-points): 10 s on 16 vCPUs (AMD EPYC).", "Together these used 22 vCPU-minutes."]}}